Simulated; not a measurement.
{"formula": "CuFe2Cl6", "space_group": "Cc", "property": "magnetic ground state among collinear orders", "method": {"name": "r²SCAN+U+rVV10 (U = 2.5 eV on Fe)", "program": "dft", "known_error": "On oxides and halides with a U in our tests, it told rightly whether a magnet has a net moment or is an antiferromagnet in 158 of 184, missed measured ordered moments by 0.3 μB on average, and gave an order to 10 of 11 that really have none. Its competing phases and elements may have used any of our builds. Put on one zero, their energies agreed within 0.13 meV per atom in nine of ten, but about one magnetic run in fifty ended in another state."}, "notes": ["The moments are spins alone, and a site's is that within a sphere whose radius is about 0.4 of its atom's shortest bond.", "A label such as Fe1 counts that element's sites, in the structure's order.", "r²SCAN binds monovalent Cu in halides too weakly against divalent Cu and the metal, by 0.3 to 0.5 eV for each Cu atom in our tests against measurement. So it makes the real CuCl, CuBr and CuI unstable, and halides with less Cu too stable.", "With a U, an order of the d orbitals can distort a crystal far more than it really does."], "caution": "Some of these results are doubtful; see the notes after them.", "values": {"magnetic_order": "antiferromagnetic", "kind_of_order_is_decided_in_this_method": true, "net_moment_μB_per_formula_unit": 0.0, "site_moments_μB": {"Cu": [0.47, -0.47], "Fe1": [3.54, -3.54], "Fe2": [3.53, -3.53], "Cl1": [0.12, -0.12], "Cl2": [0.11, -0.11]}, "list_of_orders": [{"order": "spins opposed in none of the Cu–Fe pairs at 3.66 Å, all of the Fe–Fe pairs at 3.76 Å and none at 4.31 Å", "energy_meV_per_magnetic_atom": -11.3}, {"order": "the ground state's order (spins opposed in half of the Cu–Fe pairs at 3.66 Å, all of the Fe–Fe pairs at 3.76 Å and none at 4.31 Å)", "energy_meV_per_magnetic_atom": -10.3}, {"order": "spins opposed in none of the Cu–Fe pairs at 3.66 Å, half of the Fe–Fe pairs at 3.76 Å and none at 4.31 Å", "energy_meV_per_magnetic_atom": -5.9}, {"order": "parallel spins", "energy_meV_per_magnetic_atom": 0}, {"order": "spins opposed in all of the Cu–Fe pairs at 3.66 Å, all of the Fe–Fe pairs at 3.76 Å and none at 4.31 Å", "energy_meV_per_magnetic_atom": 23}, {"order": "Cu opposed to Fe (spins opposed in all of the Cu–Fe pairs at 3.66 Å, none of the Fe–Fe pairs at 3.76 Å and none at 4.31 Å)", "energy_meV_per_magnetic_atom": 35}]}, "structure": {"cell": {"a": 12.822, "b": 11.415, "c": 6.241, "beta": 109.68}, "sites": [["Cu", "4a", 0, 0.166, 0], ["Fe", "4a", 0.1974, 0.4103, 0.0454], ["Fe", "4a", 0.3021, 0.0965, 0.4359], ["Cl", "4a", 0.1136, 0.096, 0.335], ["Cl", "4a", 0.1239, 0.2419, 0.8551], ["Cl", "4a", 0.125, 0.4225, 0.3425], ["Cl", "4a", 0.368, 0.0764, 0.1352], ["Cl", "4a", 0.3706, 0.2615, 0.6417], ["Cl", "4a", 0.3859, 0.4065, 0.1594]], "relaxed_in": "r²SCAN+U+rVV10 (U = 2.5 eV on Fe)", "starting_structure": "a calculated one from the Alexandria database"}, "ground_state": {"method": "r²SCAN+U+rVV10", "program": "dft", "energy_above_hull_meV_per_atom": 100}, "notes_on_the_results": {"notes": ["By their coarse meshes of k-points, the list's energies can be several meV off.", "The crystal's relaxation began in space group C2/c with 18 atoms in the primitive cell, and didn't keep that symmetry.", "Spins are opposed in all of the Cu–Fe2 pairs at 3.64 Å and in none of the Cu–Fe1 pairs at 3.71 Å.", "This is the lowest state found from 20 collinear starts. The list's distances and energies, per Cu or Fe atom, are from rougher runs with fewer k-points, on the structure relaxed from parallel spins. With the two compared states relaxed and with the full k-points, this state lies 14.1 meV per Cu or Fe atom below parallel spins. The order that is lowest in the list has no final run to set against this one, so the pattern of the opposed spins is in doubt. In rougher runs, whose k-points may differ, another magnetic order lies only 1.0 meV per Cu or Fe atom below the one that is given, and has a gap in r²SCAN+U+rVV10 that is about 0.3 eV narrower. The list leaves out further states, from +0.4 up.", "The electrons with a U may settle in several states, and this is the lowest that a search found in this cell. The orbitals with a U have less symmetry than the starting structure, and the atoms were free to follow.", "The crystal has moments on Cu, which has no U, and in our tests on such compounds the gap in r²SCAN+U+rVV10 was typically a third of HSE06's."]}}